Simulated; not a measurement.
{"formula": "CuSeO3·2H2O", "space_group": "P2_12_12_1", "property": "electric field gradients and quadrupole couplings", "method": {"name": "r²SCAN+U (U = 3 eV on Cu)", "program": "dft", "known_error": "In our tests on 74 crystals, none a known magnet or with a U, 83 quadrupole couplings lay typically 10% from the measured ones, but small ones can be far off, and in four salts with nearly degenerate d orbitals Fe's Mössbauer splittings were mostly 1.6 to 3 times too large."}, "notes": ["The gradients are for atoms at rest. Vzz is the tensor's principal value of largest size. A coupling is the size of eQVzz/h, for the isotope's tabulated quadrupole moment Q (Stone, IAEA, INDC(NDS)-0833, 2021). A site's number counts its element's sites in the structure's order.", "The gradients are those of the magnetic state, whose order, uneven filling of the orbitals or slight distortion can give a site a gradient or an asymmetry that the structure's symmetry forbids. Where it makes a site's atoms differ, the largest is given. An NQR line leaves out the hyperfine field of that order, which would split it.", "Our tests had no ²H. Where water or a CH₃, NH₃ or NH₄ group turns, a measured coupling is an average, and can be far smaller.", "The remaining notes are on the crystal's structure and ground state.", "In our tests on ten oxides and oxychlorides of divalent Cu, the gap in r²SCAN with a U missed measured ones by 0.4 eV on average, and was from 1.0 too narrow to 0.4 too wide.", "r²SCAN+U can choose the wrong magnetic order, or give one to a crystal that really has none."], "caution": "Some of these results are doubtful; see the notes after them.", "values": {"sites": {"Cu": {"Vzz_1e21_V_per_m2": -17.5, "asymmetry": 0.04, "Vzz_axis": "at 82° to its shortest bond (to O)", "isotope": "63Cu", "quadrupole_coupling_size_MHz": 92.9, "highest_NQR_line_MHz": 46.5}, "H1": {"Vzz_1e21_V_per_m2": 3.82, "asymmetry": 0.11, "isotope": "2H", "quadrupole_coupling_size_MHz": 0.264, "highest_NQR_line_MHz": 0.205}, "H2": {"Vzz_1e21_V_per_m2": 3.25, "asymmetry": 0.14, "isotope": "2H", "quadrupole_coupling_size_MHz": 0.225, "highest_NQR_line_MHz": 0.176}, "H3": {"Vzz_1e21_V_per_m2": 2.76, "asymmetry": 0.11, "isotope": "2H", "quadrupole_coupling_size_MHz": 0.191, "highest_NQR_line_MHz": 0.148}, "H4": {"Vzz_1e21_V_per_m2": 2.78, "asymmetry": 0.1, "isotope": "2H", "quadrupole_coupling_size_MHz": 0.192, "highest_NQR_line_MHz": 0.149}, "Se": {"Vzz_1e21_V_per_m2": -35.2, "asymmetry": 0.01}, "O1": {"Vzz_1e21_V_per_m2": 13.4, "asymmetry": 0.52, "isotope": "17O", "quadrupole_coupling_size_MHz": 8.29, "highest_NQR_line_MHz": 2.37}, "O2": {"Vzz_1e21_V_per_m2": 13.5, "asymmetry": 0.48, "isotope": "17O", "quadrupole_coupling_size_MHz": 8.37, "highest_NQR_line_MHz": 2.41}, "O3": {"Vzz_1e21_V_per_m2": -13.1, "asymmetry": 0.8, "isotope": "17O", "quadrupole_coupling_size_MHz": 8.12, "highest_NQR_line_MHz": 2.22}, "O4": {"Vzz_1e21_V_per_m2": -11.0, "asymmetry": 0.65, "isotope": "17O", "quadrupole_coupling_size_MHz": 6.78, "highest_NQR_line_MHz": 1.9}, "O5": {"Vzz_1e21_V_per_m2": 13.9, "asymmetry": 0.5, "isotope": "17O", "quadrupole_coupling_size_MHz": 8.59, "highest_NQR_line_MHz": 2.46}}}, "structure": {"cell": {"a": 6.616, "b": 7.384, "c": 9.128}, "sites": [["Cu", "4a", 0.2244, 0.0379, 0.0991], ["H", "4a", 0.0098, 0.4484, 0.1566], ["H", "4a", 0.0673, 0.647, 0.1797], ["H", "4a", 0.1189, 0.3158, 0.9446], ["H", "4a", 0.1926, 0.6244, 0.5419], ["Se", "4a", 0.0191, 0.7918, 0.86], ["O", "4a", -0.002, 0.9792, 0.9695], ["O", "4a", 0.019, 0.8923, 0.6902], ["O", "4a", 0.048, 0.0632, 0.3122], ["O", "4a", 0.1861, 0.2956, 0.0411], ["O", "4a", 0.2256, 0.2187, 0.6397]], "relaxed_in": "r²SCAN+U (U = 3 eV on Cu)", "starting_structure": "a measured one from the Crystallography Open Database"}, "ground_state": {"method": "r²SCAN+U", "program": "dft", "energy_above_hull_meV_per_atom": 0, "magnetic_order": "antiferromagnetic"}, "notes_on_the_results": {"notes": ["Among the atoms of Cu, Vzz lies along 4 different directions.", "By Löwdin's projections, Cu's d orbitals hold 9.24 electrons, and dxy + dx²−y² − (dxz + dyz)/2 − dz² is −0.69, with z along the axis of Vzz. These counts move charge from anions to cations, so they compare only between sites with like neighbours, and to about 0.03 electron. A positive imbalance makes Vzz more positive, but uneven p orbitals, which aren't counted, often outweigh it.", "Where the asymmetry is near 1, Vzz's sign and axis say little.", "The remaining notes are on the crystal's structure and ground state.", "The electrons with a U may settle in several states, and this is the lowest that a search found in this cell."]}, "run_times": {"this_property": ["r²SCAN+U single point with electric field gradients (44 atoms, 96 k-points, spin-polarised): 1.9 min on 16 vCPUs (AMD EPYC).", "r²SCAN+U single point (44 atoms, 96 k-points, spin-polarised): 2.2 min on 16 vCPUs (AMD EPYC).", "Together these used 65 vCPU-minutes."]}}